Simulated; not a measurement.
{"formula": "Bi6Cu3S10I", "space_group": "Pnma", "property": "relaxed structure and ground state", "method": {"name": "vdW-DF3-opt2", "program": "VASP 6.6.1", "in_general": "The crystal is relaxed with density functional theory in VASP, a plane-wave PAW code, using vdW-DF3-opt2, a nonlocal van der Waals functional, with spin. DFT starts from a learned potential's guess (PET-MAD or PET-OMat) where that lies near the starting structure, and from the starting structure too where the guess goes far. A few collinear magnetic orders are tried wherever a moment survives, and the relaxation keeps the starting symmetry unless such an order lowers it. All this is at 0 K, for perfectly ordered crystals, without zero-point energy, spin–orbit coupling or a Hubbard U. VASP gives the energies, forces and stresses, and our own optimiser moves the atoms and the cell, with the stress corrected for the finite cutoff.", "caveats": ["Spin–orbit coupling, which is left out, may narrow or close this gap. In our tests on 266 insulators with bismuth, pooled over methods from PBE and r²SCAN to hybrids and G₀W₀, it took 0.45 eV off the gap in the median, and up to 1.7."]}, "structure": {"cell": {"a": 17.447, "b": 3.993, "c": 27.279}, "sites": [["Bi", "4c", 0.0092, 0.25, 0.1467], ["Bi", "4c", 0.1351, 0.25, 0.7408], ["Bi", "4c", 0.2465, 0.25, 0.3472], ["Bi", "4c", 0.3379, 0.25, 0.074], ["Bi", "4c", 0.3992, 0.25, 0.5061], ["Bi", "4c", 0.4536, 0.25, 0.9364], ["Cu", "4c", 0.0583, 0.25, 0.3102], ["Cu", "4c", 0.316, 0.25, 0.6151], ["Cu", "4c", 0.3447, 0.25, 0.7521], ["S", "4c", 0.0303, 0.25, 0.9457], ["S", "4c", 0.0839, 0.25, 0.5123], ["S", "4c", 0.1361, 0.25, 0.0776], ["S", "4c", 0.1418, 0.25, 0.8385], ["S", "4c", 0.1929, 0.25, 0.6366], ["S", "4c", 0.2391, 0.25, 0.2502], ["S", "4c", 0.3758, 0.25, 0.8335], ["S", "4c", 0.4011, 0.25, 0.6786], ["S", "4c", 0.4727, 0.25, 0.2519], ["S", "4c", 0.4777, 0.25, 0.1169], ["I", "4c", 0.2509, 0.25, 0.9551]], "relaxed_in": "vdW-DF3-opt2", "starting_structure": "a measured one from the Crystallography Open Database", "before_relaxation": {"space_group": "Pnma", "cell": {"a": 17.476, "b": 4.008, "c": 27.391}, "sites": [["Bi", "4c", 0.0088, 0.25, 0.1457], ["Bi", "4c", 0.136, 0.25, 0.7421], ["Bi", "4c", 0.2433, 0.25, 0.345], ["Bi", "4c", 0.336, 0.25, 0.0738], ["Bi", "4c", 0.3998, 0.25, 0.5067], ["Bi", "4c", 0.4566, 0.25, 0.9375], ["Cu", "4c", 0.0509, 0.25, 0.3115], ["Cu", "4c", 0.3174, 0.25, 0.6191], ["Cu", "4c", 0.3503, 0.25, 0.7523], ["S", "4c", 0.0297, 0.25, 0.9464], ["S", "4c", 0.0836, 0.25, 0.5116], ["S", "4c", 0.1372, 0.25, 0.0764], ["S", "4c", 0.1425, 0.25, 0.8371], ["S", "4c", 0.1929, 0.25, 0.635], ["S", "4c", 0.24, 0.25, 0.2498], ["S", "4c", 0.3757, 0.25, 0.834], ["S", "4c", 0.4068, 0.25, 0.679], ["S", "4c", 0.4705, 0.25, 0.2522], ["S", "4c", 0.4746, 0.25, 0.1147], ["I", "4c", 0.2506, 0.25, 0.9546]]}}, "values": {"volume_Å3_per_atom": 23.76, "density_g_per_cm3": 6.61, "formation_energy_eV_per_atom": -0.373, "band_gap_eV": 0.57, "least_direct_gap_eV": 0.57, "magnetic_order": "none"}, "measured": ["Measured at an unlisted temperature: a = 17.476 Å, b = 4.008 Å and c = 27.391 Å (Liang et al., Journal of Solid State Chemistry, 2015; COD 1561613). The relaxed volume is 0.9% smaller. In the measured cell, the relaxed fractional coordinates put every atom within 0.14 Å of its measured place."], "notes_on_the_results": {"notes": ["Relaxed Bi₆Cu₃S₁₀I: space group Pnma, 80 atoms in the primitive cell, 23.76 Å³ per atom, 6.61 g/cm³", "Neighbours: Bi1 has 8 S (4 at 2.68 to 2.91 and 4 at 3.29 to 3.33 Å). Bi2 has 6 S at 2.67 to 3.01 Å [BiS₆ octahedron, uneven bonds, angles 80 to 109°]. Bi3 and Bi5 have 5 S at 2.64 to 2.95 Å, 1 Cu at 3.31 to 3.43 Å and 2 I at 3.56 to 3.57 Å. Bi4 has 5 S (2 at 2.68, 1 at 2.71 and 2 at 2.95 Å), 2 Cu at 3.53 Å and 1 I at 3.58 Å [1 more S at 3.52 Å]. Bi6 has 6 S at 2.67 to 3.12 Å and 1 I at 3.57 Å. Cu1 and Cu3 have 4 S at 2.23 to 2.48 Å [CuS₄, with angles of 93 to 140°]. Cu2 has 4 S (1 at 2.23, 1 at 2.28 and 2 at 2.39 Å) and 1 Bi at 3.31 Å [CuS₄, with angles of 96, 113, 115 and 117°]. S1 and S4 have 5 Bi (3 at 2.64 to 2.87 and 2 at 3.29 to 3.33 Å). S2 has 5 Bi (1 at 2.67 and 4 at 2.95 Å). S3 has 2 Cu at 2.39 Å (113° apart) and 3 Bi (2 at 2.86 and 1 at 2.91 Å). S5 has 1 Cu at 2.23 Å and 3 Bi (2 at 2.68 and 1 at 3.01 Å). S6 has 2 Cu at 2.48 Å and 3 Bi (1 at 2.65 and 2 at 2.98 Å). S7 has 3 Cu (1 at 2.29 and 2 at 2.39 Å) and 3 Bi (2 at 2.95 and 1 at 3.12 Å). S8 has 2 Cu at 2.23 and 2.28 Å (113° apart) and 2 Bi at 2.68 Å. S9 and S10 have 1 Cu at 2.26 to 2.44 Å and 3 Bi at 2.71 to 2.84 Å. I has 6 Bi (2 at 3.56, 3 at 3.57 and 1 at 3.58 Å). The shortest Cu–Cu distance is 3.06 Å and Bi–Bi 3.99 Å.", "Formation energy: −0.373 eV per atom, from rhombohedral Bi (space group R-3m), fcc Cu (space group Fm-3m), orthorhombic S₈ (space group Fddd) and solid I₂ (space group Cmce).", "Magnetism: no moments survive from a start with parallel spins.", "Band gap (vdW-DF3-opt2): 0.57 eV, direct, at Γ. Spin–orbit coupling, which is left out, may narrow or close this gap. In our tests on 266 insulators with bismuth, pooled over methods from PBE and r²SCAN to hybrids and G₀W₀, it took 0.45 eV off the gap in the median, and up to 1.7."]}, "run_times": {"this_calculation": ["The learned potential PET-MAD, first guess at the structure, which DFT may not use (80 atoms): 14 s on 4 vCPUs (AMD EPYC).", "VASP, vdW-DF3-opt2 single point, 2 runs (80 atoms): 36 min (5 k-points, spin-polarised, light settings) and 1.9 h (32 k-points) on 32 vCPUs (Intel Xeon).", "The learned potential PET-OMat, finite-difference Hessian to precondition DFT's relaxation, 2 runs (80 atoms): 20 to 31 s each on 4 vCPUs.", "VASP, vdW-DF3-opt2 relaxation, 2 runs (80 atoms): 2.5 h (12 k-points, 3 steps) and 5.0 h (8 k-points, 8 steps) on 32 vCPUs (Intel Xeon).", "VASP, vdW-DF3-opt2 single point with band energies (80 atoms, 12 k-points, bands at 40 k-points): 3.0 h on 32 vCPUs (Intel Xeon).", "Together these used 416 vCPU-hours."]}}